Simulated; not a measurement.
{"formula": "BeP2", "space_group": "C2/c", "property": "surface energy and band edges", "of": {"face": "(1 1 0)", "termination": "2 P, with BeP at 0.35 Å beneath it as cut"}, "method": {"name": "r²SCAN on a slab, with HSE06 for the band edges that are marked so", "program": "dft", "known_error": "In our tests on ten faces, ionisation energies were on average 0.4 eV off in HSE06 and 0.8 in r²SCAN, and up to 1.1 and 1.7 too low (MgO), and seven faces' affinities 0.3 and 0.4 eV off on average, and up to 0.9 and 1.2; the surface energy is untested."}, "notes": ["The band edges are the crystal's own, and leave out the face's states in the gap.", "The cut breaks 10.9 Be–P (2.14 to 2.19 Å) bonds per nm², for the two new faces together.", "The slab is bare and stoichiometric. A learned potential (PET-OMat) chose its cut and starting positions, from which r²SCAN relaxed it, with its middle held. A reconstruction may have been missed."], "structure": {"cell": {"a": 10.04, "b": 10.04, "c": 7.923, "beta": 108.42}, "sites": [["Be", "8f", 0.0835, 0.1865, 0.0766], ["Be", "8f", 0.1703, 0.4394, 0.4268], ["P", "4e", 0, 0.0669, 0.25], ["P", "4e", 0, 0.5578, 0.25], ["P", "8f", 0.0807, 0.312, 0.5796], ["P", "8f", 0.166, 0.064, 0.9159], ["P", "8f", 0.2463, 0.3122, 0.2531]], "relaxed_in": "r²SCAN", "starting_structure": "a calculated one from the Materials Project", "slab": {"atoms": 72, "thickness_A": 20.7, "surface_cell": {"a": 7.1, "b": 7.92, "gamma": 102.9}}}, "values": {"surface_energy_J_per_m2": 1.11, "ionisation_energy_eV": 5.67, "electron_affinity_eV": 4.62, "ionisation_energy_hse06_eV": 6.02, "electron_affinity_hse06_eV": 4.47, "gap_at_face_eV": 0.87, "filled_surface_states_above_valence_top_eV": 0.19, "tensile_surface_stress_averaged_over_directions_N_per_m": 0.2, "outer_atoms_move_out_from_slab_middle_A": {"P": 0.15}}, "ground_state": {"method": "r²SCAN", "program": "dft", "energy_above_hull_meV_per_atom": 0, "magnetic_order": "none"}, "notes_on_the_results": {"notes": ["The remaining notes are on the crystal's structure and ground state.", "At its size, the gap in r²SCAN is typically 20 to 40% too narrow, by our tests, and can be under half the real one."]}, "run_times": {"this_property": ["The learned potential PET-OMat, first guess at the structure, which DFT may not use (24 atoms): 10 s on 4 vCPUs (Intel Xeon).", "The learned potential PET-OMat, screening and relaxations of candidate slabs, 4 runs: from 59 s (at most 200 atoms, 2 faces) to 7.1 min (at most 128 atoms, 13 faces) on 16 vCPUs, summing to 11 min.", "r²SCAN relaxation in a fixed cell, 6 runs (cell with vacuum): from 63 s (48 atoms, 6 k-points, 4 steps) to 3.8 min (72 atoms, 6 k-points, 4 steps) on 16 vCPUs (Intel Xeon), summing to 12 min.", "r²SCAN single point, 11 runs: from 4 s (24 atoms, 80 k-points) to 74 s (72 atoms, 16 k-points, cell with vacuum) on 16 vCPUs, summing to 5.6 min.", "r²SCAN single point (24 atoms, 45 k-points): 20 s on 4 vCPUs (Intel Xeon).", "r²SCAN single point with band energies, 3 runs (72 atoms, cell with vacuum): from 86 s (16 k-points, bands at 20 k-points) to 1.8 min (9 k-points, bands at 17 k-points) on 16 vCPUs (Intel Xeon), summing to 5.0 min.", "r²SCAN single point with band energies, 2 runs (24 atoms, bands at 1 k-point): 13 s (18 k-points) and 20 s (45 k-points) on 4 vCPUs (Intel Xeon).", "HSE06 single point with band energies (24 atoms, 45 k-points, bands at 4 k-points): 3.7 min on 16 vCPUs (Intel Xeon).", "HSE06 single point, 3 runs (48 atoms, cell with vacuum): from 3.9 min (4 k-points) to 17 min (9 k-points) on 16 vCPUs, summing to 36 min.", "Together these used 20 vCPU-hours.", "These runs were for 3 cuts of its faces together."]}}